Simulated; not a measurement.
{"title": "Co-reactant's ligand exchange, on α-cristobalite SiO₂(101) with 4.9 single silanols per nm²: first SiH₃(NiPr₂) binds at O–H and loses NiPr₂ as HNiPr₂; and in this step NH₃ replaces the grafted group's H with NH₂, releasing H₂", "sort": "co-reactant's ligand exchange", "process": "Steps of this sort occur in a co-reactant's half-cycle of atomic layer deposition. These molecules and this surface are one of many combinations that were calculated for comparison, and need not be a working process.", "equation": "O–SiH₃* + NH₃ → O–SiH₂(NH₂)* + H₂", "notation": "A star marks what is bound to the surface. The atoms before a grafted atom count the surface's hydrogens that its ligands have taken, and it may be bonded to more. NiPr₂ is diisopropylamido.", "surface": "α-cristobalite SiO₂(101) with 4.9 single silanols per nm², carrying the product of O–H* + SiH₃(NiPr₂) → O–SiH₃* + HNiPr₂. Its Si atom is bonded to one O of the face's own", "molecules": ["SiH₃(NiPr₂), (diisopropylamino)silane (DIPAS)", "NH₃, ammonia", "H₂, hydrogen"], "series": [{"series": "on several surfaces: first SiH₃(NiPr₂) binds at X–H and loses NiPr₂ as HNiPr₂; and in this step NH₃ replaces the grafted group's H with NH₂, releasing H₂", "what_changes": "the surface", "here": "α-cristobalite SiO₂(101) with 4.9 single silanols per nm²"}, {"series": "on α-cristobalite SiO₂(101) with 4.9 single silanols per nm²: first SiH₃(NiPr₂) binds at O–H and loses NiPr₂ as HNiPr₂; and in this step HY replaces the grafted group's H with Y, releasing H₂", "what_changes": "the molecule HY", "here": "NH₃"}], "method": {"slab": "The slab was cut from the bulk crystal, with two sheets of tetrahedra. Its lowest layers are held at the bulk's places, and their cut bonds are capped with H. Its top was annealed with the learned potential PET-MAD-S 1.6, and r²SCAN+rVV10 then chose among several forms. The cell has r²SCAN+rVV10's own lattice constants. For this record DFT relaxed all but the 40 held atoms of the slab's 115 (Si₃₃H₁₈O₆₄), in a periodic cell of 12.86 by 12.86 Å at 99° (1.63 nm²) that is 27.5 Å high.", "dft": "Plane-wave PAW DFT in our DFT code, with a cutoff of 540 eV (around which the plane waves fade out), the Γ point alone, Gaussian smearing of 0.01 eV and a dipole correction. Each gas is one molecule in a box, at the same cutoff. Structures were converged on r²SCAN+rVV10's own forces, to 0.03 eV/Å unless a doubt says otherwise, by our optimiser, in which a learned potential only chooses the next point. Each energy is then a single point with a search for lower electronic states, magnetic ones included. The values in HSE06-D3(BJ), rev-vdW-DF2, RPBE and ωB97M-V are such single points on r²SCAN+rVV10's structures, and not those methods' own minima or saddles. RPBE has no dispersion term, so can put a state that dispersion binds, as it does a large adsorbed molecule, far too high.", "search": "Paths were searched with the potential PET-MAD (PET-MAD-S 1.6, learned from r²SCAN without spin), with D3(BJ) added. From 8 choices of reacting atoms it relaxed 199 poses with the bonds half made, tried to climb from 32 of them to saddles, and drove the bonds from 20 other starts, and found 50 paths, repeats included. The choices were of these sorts: at the grafted Si, with the molecule's hydrogen going straight to the H; at the grafted Si, with the molecule's proton passed on by an OH bonded to one Si. A second learned potential made 171 further searches for saddles and relaxed 200 poses of the adsorbed gas. 7 of the lowest paths were then tried in DFT. The record gives one that runs downhill from the gas if there is one, and otherwise the lowest, preferring those without side reactions. Each saddle has a negative curvature in DFT, and was followed down on both sides. A lower path, or another reaction altogether, may exist. Any barrier between the gas and the path's start wasn't searched for in DFT.", "clusters": "A value “on a cluster” is the slab's in ωB97M-V, plus the named method's less ωB97M-V's on H11NO2Si2, which is cut from each structure around the reacting atoms, with H on its 4 cut bonds. A gas is its own cluster. Those runs are our DFT code's, all-electron and scalar-relativistic, with the functionals in x2c-TZVPPall with added diffuse functions, and with no counterpoise correction. CCSD(T) is on restricted Hartree–Fock orbitals, with a frozen core and frozen natural orbitals, in x2c-TZVPPall, and MP2 adds the step to x2c-QZVPPall with diffuse functions, without extrapolating. Whatever the cluster leaves out, such as most of a molecule's binding by dispersion, stays the hybrid's. As a test of the cut, the change from r²SCAN+rVV10 to ωB97M-V in the barrier differs by 0.01 eV between cluster and slab, or 1% of that value.", "zero_point_terms": "They are harmonic, from the vibrations of 12 atoms at and around the reacting bonds, with all the others held. Each is for r²SCAN+rVV10's own states, and needn't suit a method whose value is between others.", "warnings": "The optimiser's points go through the program's interface for dynamics, which can warn of a trajectory's energy whenever the search jumps to an unrelated structure. A real change of electronic state at a given structure shows against its single point, and is then listed as a doubt."}, "known_errors": ["This sort of step missed our check against measurements. Against 4 measured apparent activation energies, of silanes with silica's OH and of water with Al–CH₃, with zero-point terms added, r²SCAN+rVV10 was off by 0.27 eV on average (31% of their mean size), and too low in 2. On the same structures the error was 0.26 eV (30%) in HSE06-D3(BJ), 0.28 eV (33%) in rev-vdW-DF2, 0.48 eV (56%) in RPBE. Of 5 differences over 0.3 eV between those cases, r²SCAN+rVV10 had the right sign in 3, and was off by 0.45 eV (55%) on average. One reference was measured in supercritical CO₂, and one is our slope through two measured rates. No barrier of a metal precursor, or on a nitride, was checked. As a rough test of energies, one molecule's ligand exchanges in r²SCAN+rVV10 released this share of a whole cycle's measured heat, which includes the film's condensation: 72% for Al₂O₃.", "In 97 random steps of this kind, searched with one potential, a second search with twice the tries found a path more than 0.1 eV lower, or one with no barrier, in 16, where barriers averaged 0.9 eV. Three slower ones hadn't ended, and neither search can find a mechanism that wasn't among its routes.", "On our structures, mostly of non-metals, VASP's single points repeated 133 of r²SCAN+rVV10's barriers to 0.008 eV on average (1% of their mean size), and 159 reaction energies to 0.012 eV (1%). A finer k-mesh moved such values by under 0.01 eV on average (under 1%), and by 0.17 eV at most.", "Energies are electronic ones, extrapolated to no smearing, with no zero-point, thermal or entropy terms and no spin–orbit coupling. They hold for this slab and coverage, and the slab's size wasn't varied for this case."], "doubts": ["Some of these results are doubtful; see the notes after them."], "reacting_bonds": {"site_and_mechanism": "at the grafted Si, with the molecule's proton passed on by an OH bonded to one Si", "bonds_to_form": ["Si112–N116", "H117–O106", "H109–H115"], "bonds_to_break": ["N116–H117", "O106–H109", "Si112–H115"]}, "outcome": "One saddle was found on the path.", "values": [{"quantity": "barrier", "definition": "The energy of the saddle less that of the adsorbed complex. The path itself starts 0.53 eV above the latter, and no barrier between those two was calculated.", "eV": {"r²SCAN+rVV10": 1.2, "CCSD(T) on a cluster": 1.52, "HSE06-D3(BJ)": 1.27, "rev-vdW-DF2": 1.23, "RPBE": 1.45, "ωB97M-V": 1.44}, "agreement": "The slab's 4 methods with dispersion span 0.24 eV, or 20% of r²SCAN+rVV10's value.", "zero_point_term_to_add_eV": {"r²SCAN+rVV10": -0.06}}, {"quantity": "saddle's energy from the gas", "definition": "The energy of the saddle less that of the reactants apart. It's negative where the saddle lies below the gas's level.", "eV": {"r²SCAN+rVV10": 0.49, "CCSD(T) on a cluster": 0.87, "HSE06-D3(BJ)": 0.56, "rev-vdW-DF2": 0.53, "RPBE": 1.05, "ωB97M-V": 0.79}, "agreement": "The slab's 4 methods with dispersion agree on the sign, and span 0.30 eV, or 61% of r²SCAN+rVV10's value. RPBE, without dispersion, has the same sign as r²SCAN+rVV10.", "zero_point_term_to_add_eV": {"r²SCAN+rVV10": 0.02}}, {"quantity": "reverse barrier", "definition": "The energy of the saddle less that of the path's end.", "eV": {"r²SCAN+rVV10": 1.48, "CCSD(T) on a cluster": 1.8, "HSE06-D3(BJ)": 1.47, "rev-vdW-DF2": 1.48, "RPBE": 1.64, "ωB97M-V": 1.71}, "agreement": "The slab's 4 methods with dispersion span 0.24 eV, or 16% of r²SCAN+rVV10's value.", "zero_point_term_to_add_eV": {"r²SCAN+rVV10": 0.07}}, {"quantity": "adsorption energy", "definition": "The energy of the adsorbed complex less that of the reactants apart. It's negative where the gas binds, before it reacts. Only places near the reacting sites were searched.", "eV": {"r²SCAN+rVV10": -0.72, "CCSD(T) on a cluster": -0.65, "HSE06-D3(BJ)": -0.71, "rev-vdW-DF2": -0.7, "RPBE": -0.4, "ωB97M-V": -0.65}, "agreement": "The slab's 4 methods with dispersion agree on the sign, and span 0.07 eV, or 10% of r²SCAN+rVV10's value. RPBE, without dispersion, has the same sign as r²SCAN+rVV10.", "zero_point_term_to_add_eV": {"r²SCAN+rVV10": 0.09}}, {"quantity": "reaction energy", "definition": "The energy of the products apart less that of the reactants apart. It's negative where the step releases energy. The surface after was relaxed from this path's end, and may not be in its lowest form.", "eV": {"r²SCAN+rVV10": -0.93, "CCSD(T) on a cluster": -0.86, "HSE06-D3(BJ)": -0.83, "rev-vdW-DF2": -0.89, "RPBE": -0.59, "ωB97M-V": -0.85}, "agreement": "The slab's 4 methods with dispersion agree on the sign, and span 0.10 eV, or 11% of r²SCAN+rVV10's value. RPBE, without dispersion, has the same sign as r²SCAN+rVV10.", "zero_point_term_to_add_eV": {"r²SCAN+rVV10": -0.12}}, {"quantity": "reaction energy before anything leaves", "definition": "The energy of the path's end less that of the reactants apart.", "eV": {"r²SCAN+rVV10": -0.99, "CCSD(T) on a cluster": -0.93, "HSE06-D3(BJ)": -0.92, "rev-vdW-DF2": -0.95, "RPBE": -0.58, "ωB97M-V": -0.92}, "agreement": "The slab's 4 methods with dispersion agree on the sign, and span 0.07 eV, or 7% of r²SCAN+rVV10's value. RPBE, without dispersion, has the same sign as r²SCAN+rVV10.", "zero_point_term_to_add_eV": {"r²SCAN+rVV10": -0.05}}, {"quantity": "desorption energy of what leaves", "definition": "The energy of the products apart less that of the path's end. It includes the surface's relaxation afterwards, and no barrier to it was searched for.", "eV": {"r²SCAN+rVV10": 0.06, "CCSD(T) on a cluster": 0.07, "HSE06-D3(BJ)": 0.08, "rev-vdW-DF2": 0.06, "RPBE": -0.01, "ωB97M-V": 0.07}, "agreement": "The slab's 4 methods with dispersion agree on the sign, and span 0.02 eV.", "zero_point_term_to_add_eV": {"r²SCAN+rVV10": -0.08}}], "rate_constants": {"about": "log₁₀ of rates in s⁻¹ over one saddle at one site, by harmonic transition-state theory. Each takes its method's energies, and r²SCAN+rVV10's quantum vibrations of the atoms that the zero-point terms cover, with those under 50 cm⁻¹ raised to that. The spread is that of the methods with dispersion. It isn't the whole error, since tunnelling, other paths, anharmonic motion and the other atoms' entropy are left out. None is given where a barrier is too low for the theory, or from a molecule that the method binds by under 3kT. They haven't been checked against measurements, and aren't rates of growth or etching.", "tables": [{"of": "From the gas over the saddle. It's for a free site and an ideal gas at 1 Torr, and holds while adsorbed molecules mostly desorb again. None is given where they would mostly fill the site.", "rates": [{"celsius": 100, "log10_per_second": {"r²SCAN+rVV10": -5.8, "CCSD(T) on a cluster": -11.0, "HSE06-D3(BJ)": -6.8, "rev-vdW-DF2": -6.4, "RPBE": -13.5, "ωB97M-V": -9.9}, "spread_in_decades": 5.2}, {"celsius": 200, "log10_per_second": {"r²SCAN+rVV10": -4.6, "CCSD(T) on a cluster": -8.6, "HSE06-D3(BJ)": -5.3, "rev-vdW-DF2": -5.0, "RPBE": -10.6, "ωB97M-V": -7.8}, "spread_in_decades": 4.0}, {"celsius": 300, "log10_per_second": {"r²SCAN+rVV10": -3.7, "CCSD(T) on a cluster": -7.1, "HSE06-D3(BJ)": -4.4, "rev-vdW-DF2": -4.1, "RPBE": -8.7, "ωB97M-V": -6.4}, "spread_in_decades": 3.4}, {"celsius": 400, "log10_per_second": {"r²SCAN+rVV10": -3.2, "CCSD(T) on a cluster": -6.0, "HSE06-D3(BJ)": -3.7, "rev-vdW-DF2": -3.5, "RPBE": -7.4, "ωB97M-V": -5.4}, "spread_in_decades": 2.8}]}, {"of": "From the adsorbed complex over the saddle. The molecule can desorb instead, so this doesn't rank gases by how readily they react.", "rates": [{"celsius": 100, "log10_per_second": {"r²SCAN+rVV10": -4.7, "CCSD(T) on a cluster": -9.0, "HSE06-D3(BJ)": -5.6, "rev-vdW-DF2": -5.0, "RPBE": -8.0, "ωB97M-V": -7.9}, "spread_in_decades": 4.3}, {"celsius": 200, "log10_per_second": {"r²SCAN+rVV10": -1.6, "CCSD(T) on a cluster": -5.0, "HSE06-D3(BJ)": -2.3, "rev-vdW-DF2": -1.9, "RPBE": -4.2, "ωB97M-V": -4.1}, "spread_in_decades": 3.4}, {"celsius": 300, "log10_per_second": {"r²SCAN+rVV10": 0.4, "CCSD(T) on a cluster": -2.4, "HSE06-D3(BJ)": -0.2, "rev-vdW-DF2": 0.2, "RPBE": -1.8, "ωB97M-V": -1.7}, "spread_in_decades": 2.8}, {"celsius": 400, "log10_per_second": {"r²SCAN+rVV10": 1.8, "CCSD(T) on a cluster": -0.6, "HSE06-D3(BJ)": 1.3, "rev-vdW-DF2": 1.6, "RPBE": 0.0, "ωB97M-V": 0.0}, "spread_in_decades": 2.4}]}]}, "notes": ["A separate search over sites and conformers found no product of this equation alone that lies more than 0.05 eV below this path's."], "states": {"about": "All of these are r²SCAN+rVV10's, unless a key names another method. An atom's number is its place in the cell, and a bonded neighbour is any atom within about 1.3 times the sum of the covalent radii, which at a saddle can be a mere contact. Energies count from the surface before the step, with any arriving gas far away. An imaginary wavenumber is from DFT's curvature along a direction that the optimiser's model gave, so its size is a lower limit. Stiff vibrations are the harmonic ones above 1300 cm⁻¹, of the atoms around the reacting bonds alone. A slab's gap and edges are those of the whole thin slab at its k-points, surface states and underside included, so they aren't the material's own. Where a molecule has no bound empty level, its LUMO is a state of its box. The dipole is the whole cell's, and is positive where its positive end is on top.", "in_order": [{"state": "the surface before the step", "is": "a minimum", "lengths_Å": {"H109–H115": 3.6, "O106–H109": 0.96, "Si112–H115": 1.48}, "stiff_vibrations_per_cm": [2199, 2236, 2249, 3796], "bonded_neighbours_Å": {"O106": "H109 0.96, Si82 1.63", "H109": "O106 0.96", "Si112": "H114 1.48, H115 1.48, H113 1.49, O98 1.63", "H115": "Si112 1.48"}, "bader_charges_e": {"O106": -1.45, "H109": 0.61, "Si112": 2.96, "H115": -0.7}, "gap_eV": {"r²SCAN+rVV10": 6.61, "HSE06-D3(BJ)": 7.53}, "band_edges_from_the_vacuum_eV": {"r²SCAN+rVV10": {"highest_filled": -8.12, "lowest_empty": -1.51}, "HSE06-D3(BJ)": {"highest_filled": -8.85, "lowest_empty": -1.31}}, "dipole_e_Å": 0.01}, {"state": "the arriving gas", "is": "a molecule of NH₃", "lengths_Å": {"N116–H117": 1.01}, "stiff_vibrations_per_cm": [1670, 1671, 3475, 3592, 3594], "bonded_neighbours_Å": {"N116": "H119 1.01, H117 1.01, H118 1.01", "H117": "N116 1.01"}, "bader_charges_e": {"N116": -1.05, "H117": 0.35}, "homo_lumo_gap_eV": {"r²SCAN+rVV10": 6.23, "HSE06-D3(BJ)": 6.76}}, {"state": "the adsorbed complex", "is": "a minimum off the path, the lowest that was found with the gas whole, which may lie at another site", "energy_eV": -0.72, "lengths_Å": {"N116–H117": 1.02, "N116–H109": 1.66, "H117–O105": 2.25}, "bonded_neighbours_Å": {"O105": "H102 0.96, Si81 1.63", "H109": "O106 1.02", "N116": "H119 1.01, H118 1.02, H117 1.02", "H117": "N116 1.02"}, "bader_charges_e": {"O105": -1.45, "H109": 0.64, "N116": -1.09, "H117": 0.42, "sum over the atoms from the gas": 0.08}, "gap_eV": {"r²SCAN+rVV10": 6.18, "HSE06-D3(BJ)": 7.16}, "dipole_e_Å": 0.26}, {"state": "the path's start", "is": "a minimum", "energy_eV": -0.19, "lengths_Å": {"Si112–N116": 2.37, "H117–O106": 2.29, "H109–H115": 1.95, "N116–H117": 1.02, "O106–H109": 0.96, "Si112–H115": 1.49}}, {"state": "the saddle", "is": "a saddle", "energy_eV": 0.49, "lengths_Å": {"Si112–N116": 1.86, "H117–O106": 1.63, "H109–H115": 0.99, "N116–H117": 1.06, "O106–H109": 1.23, "Si112–H115": 1.96}, "angles_deg": {"H117–N116–Si112": 111, "H115–Si112–N116": 83, "N116–H117–O106": 157, "H109–O106–H117": 76, "O106–H109–H115": 168, "Si112–H115–H109": 117}, "imaginary_wavenumber_per_cm": 755, "bonded_neighbours_Å": {"O106": "H109 1.23, Si82 1.59", "H109": "H115 0.99, O106 1.23", "Si112": "H114 1.48, H113 1.50, O98 1.62, N116 1.86", "H115": "H109 0.99", "N116": "H118 1.02, H119 1.03, H117 1.06, Si112 1.86", "H117": "N116 1.06"}, "bader_charges_e": {"O106": -1.5, "H109": 0.43, "Si112": 3.02, "H115": -0.49, "N116": -1.42, "H117": 0.54}, "gap_eV": {"r²SCAN+rVV10": 5.12, "HSE06-D3(BJ)": 5.83}, "dipole_e_Å": 0.41}, {"state": "the path's end", "is": "a minimum", "energy_eV": -0.99, "lengths_Å": {"Si112–N116": 1.74, "H117–O106": 1.0, "H109–H115": 0.74, "N116–H117": 1.79, "O106–H109": 2.59, "Si112–H115": 6.03}, "stiff_vibrations_per_cm": [1577, 2228, 2243, 3105, 3497, 3587, 4370], "bonded_neighbours_Å": {"O106": "H117 1.00, Si82 1.61", "H109": "H115 0.74", "Si112": "H114 1.48, H113 1.48, O98 1.63, N116 1.74", "H115": "H109 0.74", "N116": "H118 1.01, H119 1.01, Si112 1.74", "H117": "O106 1.00"}, "bader_charges_e": {"O106": -1.51, "H109": 0.02, "Si112": 3.07, "H115": -0.02, "N116": -1.55, "H117": 0.64}, "gap_eV": {"r²SCAN+rVV10": 6.21, "HSE06-D3(BJ)": 7.13}, "dipole_e_Å": 0.28}, {"state": "the surface after the step", "is": "a minimum", "lengths_Å": {"Si112–N116": 1.73, "H117–O106": 0.99, "N116–H117": 1.79}, "stiff_vibrations_per_cm": [1577, 2227, 2243, 3118, 3495, 3589], "bonded_neighbours_Å": {"O106": "H117 0.99, Si82 1.61", "Si112": "H114 1.48, H113 1.48, O98 1.63, N116 1.73", "N116": "H118 1.01, H119 1.02, Si112 1.73", "H117": "O106 0.99"}, "bader_charges_e": {"O106": -1.51, "Si112": 3.07, "N116": -1.55, "H117": 0.64}, "gap_eV": {"r²SCAN+rVV10": 6.16, "HSE06-D3(BJ)": 7.06}, "band_edges_from_the_vacuum_eV": {"r²SCAN+rVV10": {"highest_filled": -7.36, "lowest_empty": -1.19}, "HSE06-D3(BJ)": {"highest_filled": -8.07, "lowest_empty": -1.02}}, "dipole_e_Å": 0.25}, {"state": "the leaving gas", "is": "a molecule of H₂", "lengths_Å": {"H109–H115": 0.74}, "stiff_vibrations_per_cm": [4431], "bonded_neighbours_Å": {"H109": "H115 0.74", "H115": "H109 0.74"}, "bader_charges_e": {"H109": 0.0, "H115": 0.0}, "homo_lumo_gap_eV": {"r²SCAN+rVV10": 10.91, "HSE06-D3(BJ)": 11.49}}]}, "structures": {"about": "Positions in Å of the reacting groups and the atoms that hold them, with the vacuum along +z. The slab is periodic in its plane, so two bonded atoms may be printed a cell apart. The minima and saddles are r²SCAN+rVV10's.", "the path's start": "Si82 3.46 2.87 12.83; O98 3.14 -1.76 13.98; O106 3.25 2.37 14.36; H109 2.50 1.77 14.50; Si112 3.45 -0.73 15.27; H113 4.64 -0.02 14.79; H114 3.61 -1.67 16.39; H115 2.16 0.03 15.31; N116 3.91 0.86 16.96; H117 3.95 1.74 16.44; H118 3.28 0.97 17.74; H119 4.84 0.70 17.33", "the saddle": "Si82 3.42 2.76 12.85; O98 3.16 -1.48 13.82; O106 3.31 2.11 14.30; H109 2.60 1.16 14.60; Si112 3.37 -1.14 15.39; H113 4.31 -2.24 15.80; H114 2.33 -1.22 16.44; H115 2.17 0.34 14.97; N116 4.63 0.21 15.58; H117 4.33 1.08 15.05; H118 4.77 0.46 16.56; H119 5.52 -0.15 15.21", "the path's end": "Si82 3.36 2.76 12.79; O98 3.27 -1.43 13.82; O106 3.00 2.11 14.22; H109 1.60 3.70 15.71; Si112 3.69 -1.32 15.39; H113 4.56 -2.48 15.71; H114 2.48 -1.31 16.23; H115 1.15 4.09 16.16; N116 4.46 0.21 15.62; H117 3.59 1.44 14.67; H118 4.37 0.60 16.56; H119 5.44 0.22 15.36"}, "notes_on_the_results": {"doubts": ["The path's start lies 0.53 eV above the adsorbed complex. No path up to it was converged, so a higher saddle may lie there. Or a much easier way may start from that complex."]}, "run_times": ["search for the lowest product with the learned potential PET-MAD and D3(BJ), 2 runs (119 to 137 atoms): 475 to 696 s each on 16 vCPUs (AMD EPYC, Intel Xeon).", "first guesses at the step's saddles with the learned potential PET-MAD and D3(BJ), 2 runs (119 to 137 atoms): 339 to 356 s each on 16 vCPUs (Intel Xeon).", "relaxations with a learned potential, and not DFT, 3 runs (115 to 119 atoms): 36 to 38 s each on one shared H100.", "checks of the proposed structures with the learned potential PET-MAD and D3(BJ), 3 runs (119 to 137 atoms): 46 to 198 s each on 8 vCPUs (AMD EPYC, Intel Xeon).", "r²SCAN+rVV10 relaxation in our DFT code, with the learned potential PET-MAD choosing the steps, 16 runs (112 to 119 atoms): 25 to 95 s each on 16 vCPUs (AMD EPYC, Intel Xeon, Intel Xeon 6975P-C).", "r²SCAN+rVV10 single point in our DFT code, with a search for lower electronic states, 19 runs (112 to 119 atoms): 39 to 195 s each on 16 vCPUs (AMD EPYC, Intel Xeon).", "r²SCAN+rVV10 relaxation of a molecule in our DFT code, with the learned potential PET-MAD choosing the steps, 3 runs (2 to 25 atoms): 14 to 45 s each on 8 vCPUs (AMD EPYC, Intel Xeon).", "r²SCAN+rVV10 single point of a molecule in our DFT code, with a search for lower electronic states, 3 runs (2 to 25 atoms): 18 to 52 s each on 8 vCPUs (AMD EPYC, Intel Xeon).", "search for the step's paths with the learned potential PET-MAD and D3(BJ) (119 atoms): 2,889 s on 16 vCPUs (Intel Xeon).", "searches for saddles and their ends with a learned potential, and not DFT, 3 runs (119 atoms): 36 to 116 s each on one shared H100.", "turning groups about their bonds, with no energies: 2 s on 4 vCPUs (AMD EPYC).", "r²SCAN+rVV10 search for saddles and their ends in our DFT code, with the learned potential PET-MAD choosing the steps (119 atoms): 2,615 s on 16 vCPUs (Intel Xeon).", "rev-vdW-DF2 single point of a molecule in our DFT code, with a search for lower electronic states, 2 runs (2 to 4 atoms): 10 to 22 s each on 8 vCPUs (AMD EPYC, Intel Xeon).", "RPBE single point of a molecule in our DFT code, with a search for lower electronic states, 2 runs (2 to 4 atoms): 6 to 11 s each on 8 vCPUs (AMD EPYC, Intel Xeon).", "HSE06-D3(BJ) single point of a molecule in our DFT code, with a search for lower electronic states, 2 runs (2 to 4 atoms): 11 to 21 s each on 8 vCPUs (AMD EPYC, Intel Xeon).", "ωB97M-V single point of a molecule in our DFT code, with a search for lower electronic states, 2 runs (2 to 4 atoms): 28 to 31 s each on 8 vCPUs (AMD EPYC).", "rev-vdW-DF2 single point in our DFT code, with a search for lower electronic states (115 atoms): 35 s on 16 vCPUs (AMD EPYC).", "RPBE single point in our DFT code, with a search for lower electronic states (115 atoms): 67 s on 16 vCPUs (Intel Xeon).", "HSE06-D3(BJ) single point in our DFT code, with a search for lower electronic states (115 atoms): 155 s on 16 vCPUs (AMD EPYC).", "ωB97M-V single point in our DFT code, with a search for lower electronic states (115 atoms): 390 s on 16 vCPUs (AMD EPYC).", "rev-vdW-DF2 single points on 4 structures in our DFT code, with a search for lower electronic states (119 atoms): 165 s on 16 vCPUs (AMD EPYC).", "RPBE single points on 4 structures in our DFT code, with a search for lower electronic states (119 atoms): 109 s on 16 vCPUs (AMD EPYC).", "HSE06-D3(BJ) single points on 4 structures in our DFT code, with a search for lower electronic states (119 atoms): 1,337 s on 16 vCPUs (Intel Xeon).", "ωB97M-V single points on 4 structures in our DFT code, with a search for lower electronic states (119 atoms): 1,941 s on 16 vCPUs (AMD EPYC).", "r²SCAN+rVV10 force constants by finite differences in our DFT code, 5 runs (115 to 119 atoms): 384 to 1,102 s each on 16 vCPUs (AMD EPYC, Intel Xeon).", "r²SCAN+rVV10 force constants by finite differences in our DFT code, 2 runs (2 to 4 atoms): 21 to 44 s each on 8 vCPUs (AMD EPYC).", "single points of a molecule or a capped cluster in HSE06-D3(BJ), ωB97M-V, r²SCAN+rVV10, in a triple-zeta basis, in our DFT code, 7 runs (2 to 16 atoms): 3 to 6 s each on 8 vCPUs (AMD EPYC).", "CCSD(T) of a molecule or a capped cluster in a triple-zeta basis, with MP2 in a quadruple-zeta one, in our DFT code, 7 runs (2 to 16 atoms): 3 to 32 s each on 8 vCPUs (AMD EPYC)."]}